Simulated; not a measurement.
{"material": "amorphous SiO₂/largely crystalline HfO₂ with an oxide layer of 75% Lu and 25% Rb", "family": "dipole layers between amorphous silica and largely crystalline hafnia", "design": {"dopant": "Rb", "codopant": "Lu", "share": 75}, "added_cations_1e14_per_cm2": {"Lu": 5.44, "Rb": 1.81}, "method": "Learned potentials made this structure. NEP89 quenched the two films, and PET-MAD relaxed them, and then, with every mass set to 25 u, melted the middle of the stack at 5000 K, held it at 3200 K for 4.5 ps, cooled it to 1400 K in 9 ps and then to 100 K, and relaxed it. r²SCAN at 500 eV (PAW, Γ point, dipole correction) then relaxed it for up to 12 steps, towards 0.12 eV/Å. Atoms tagged 0 stayed where the potentials put them, and those tagged 2 moved as one body. The undoped stacks' and crystalline oxides' values were calculated beforehand in the DFT code, with the same PAW files. A threshold shift is the vacuum step of a blank, which is the same stack with a layer of HfO₂, less this stack's.", "check_against_measurements": "This method missed its check: for six elements, differences between mean shifts were 0.32 V off, where 0.25 was allowed and predicting no change gives 0.44. That supports a large change's direction, and not its size. The other quantities are unchecked. No measured shift was compared for Lu. No measured shift was compared for Rb.", "limits": "There is no silicon channel, gate metal or fixed charge, and the layer was put at the interface by hand. The potentials have no explicit long-range electrostatics. PET-MAD's energies favour large dipoles more than r²SCAN's do, so it probably exaggerates differences between layers. The slab's free faces can set its gap. The melt's height is fixed by an assumed volume for each oxide, which the added thickness mostly repeats.", "note": "This is one small glass. Its step scatters from glass to glass by 0.6 to 1.2 V, depending on the layer, so only the mean of many is a prediction. A state's shares are as the DFT code divides it among the atoms, and another division would give other shares.", "zero_of_the_shifts": "The blank only adds HfO₂ to HfO₂, which should shift nothing, yet its vacuum step lies 0.26 ± 0.05 V from that of the stack with no layer, for an unknown cause. So the zero of these shifts is unsure by about that much, and those from the blank were mostly more negative than the measured ones.", "threshold_shift_of_all_cells_V": {"mean": -0.663, "standard_error": 0.092, "cells": 127, "mean_from_the_stack_with_no_layer": -0.401}, "r2SCAN": {"vacuum_step_hafnia_less_silica_eV": -0.975, "slab_gap_eV": 3.804, "highest_filled_state_shares": {"O": 0.9, "Si": 0.01, "Hf": 0.0, "Lu": 0.08, "Rb": 0.0}, "lowest_empty_state_shares": {"O": 0.43, "Si": 0.0, "Hf": 0.55, "Lu": 0.01, "Rb": 0.0}, "threshold_shift_V": -0.685, "largest_force_left_eV_per_angstrom": 0.111, "dopants": {"Lu": {"effective_coordination_number": 4.6, "oxygen_bond_angstrom": 2.168, "share_of_its_oxygens_on_Si": 0.45, "share_of_its_oxygens_on_Hf": 0.5}, "Rb": {"effective_coordination_number": 6.28, "oxygen_bond_angstrom": 2.957, "share_of_its_oxygens_on_Si": 0.6, "share_of_its_oxygens_on_Hf": 0.47}}, "Si_O_Si_bridges": 43, "oxygens_on_one_Si": 10, "O_O_bonds": 0}, "structure_from_the_learned_potentials": {"cell_angstrom": [10.5, 10.5, 29.0], "elements": "O O O O O O Si O O O O Si O Si O O O O O O Si Si O O O Si O O Si Si O O Si O O O Si Si O O O Si O Si O Si O O O O O Si Si Si O O Si Si O Si O Si O Si O O O Si O O O Si O Hf Hf O O Hf O Hf Hf O O Hf O O Hf O O O O O Hf Hf Hf O O O O O O Hf O Hf O O O Hf O Hf O Hf Hf Hf O O Hf O O O O O O Hf O O O O O O O O Hf O O O Hf Hf O O Hf Hf O O O Lu O Rb Rb O O O Lu O O Lu O O Lu O Lu Lu", "tags": "011100101001001010101011100101000010110010110100011001110010010011011101122211221122222221111111222122221222111221111121211112221121122121222111111111111111111111", "positions_angstrom": [[5.513, 0.102, 5.48], [9.622, 0.541, 9.67], [8.786, 6.019, 14.342], [6.364, 6.91, 10.15], [1.048, 9.253, 6.243], [4.401, 6.578, 8.368], [4.29, 3.758, 9.61], [0.268, 1.223, 5.438], [5.286, 9.693, 11.919], [9.171, 1.807, 7.425], [7.974, 6.078, 5.31], [3.552, 2.365, 12.018], [6.774, 4.021, 6.289], [9.333, 6.546, 8.052], [10.048, 0.63, 12.238], [2.059, 8.61, 8.557], [8.176, 7.111, 11.848], [5.366, 3.629, 8.37], [9.465, 6.499, 9.662], [2.837, 3.448, 8.93], [5.246, 7.591, 9.267], [8.251, 4.642, 6.089], [3.982, 5.128, 10.476], [3.051, 6.183, 12.675], [3.634, 0.925, 12.772], [6.03, 10.327, 8.494], [4.247, 4.987, 6.326], [6.318, 0.488, 9.93], [10.263, 1.562, 8.577], [2.565, 8.448, 10.074], [8.074, 7.434, 7.497], [4.642, 2.486, 6.071], [9.298, 1.867, 5.805], [9.106, 3.44, 5.367], [10.203, 8.695, 10.936], [2.879, 0.58, 5.979], [6.59, 0.042, 11.487], [10.201, 5.598, 13.721], [4.71, 0.629, 7.953], [7.489, 8.835, 5.384], [3.351, 9.117, 13.661], [4.408, 0.924, 6.363], [1.932, 7.044, 10.491], [3.712, 9.866, 12.287], [7.22, 0.104, 7.44], [2.608, 5.758, 11.206], [5.75, 8.758, 8.257], [9.016, 5.047, 7.478], [2.831, 7.26, 6.423], [2.067, 2.251, 11.255], [2.506, 9.656, 11.174], [1.318, 0.357, 6.359], [1.547, 7.996, 7.149], [1.639, 3.292, 10.059], [1.458, 4.658, 10.87], [0.002, 6.372, 12.258], [7.268, 7.373, 6.064], [4.265, 6.544, 6.746], [5.88, 7.126, 12.966], [5.257, 3.793, 6.758], [1.049, 0.831, 7.896], [6.69, 6.479, 11.704], [5.643, 7.14, 6.104], [7.098, 10.354, 5.828], [4.596, 2.62, 10.752], [4.158, 8.261, 10.206], [0.276, 7.023, 7.432], [9.519, 10.178, 11.078], [0.798, 6.141, 14.751], [0.238, 2.899, 9.355], [8.124, 0.929, 5.166], [9.634, 7.171, 11.162], [0.612, 1.897, 18.023], [0.438, 1.859, 23.403], [0.439, 7.114, 23.401], [5.691, 3.012, 23.824], [2.362, 8.854, 16.169], [2.184, 3.356, 18.562], [9.192, 8.264, 23.826], [9.189, 9.699, 22.297], [0.606, 0.58, 19.648], [7.373, 2.277, 18.345], [2.183, 8.262, 23.827], [7.438, 7.115, 23.406], [7.438, 0.61, 21.816], [3.938, 0.61, 21.814], [2.189, 4.448, 22.304], [5.689, 8.263, 23.834], [9.189, 5.821, 23.774], [5.929, 7.203, 19.626], [5.606, 4.664, 20.214], [2.19, 1.934, 20.006], [5.73, 8.751, 18.3], [2.372, 8.692, 18.184], [7.337, 0.715, 19.598], [0.755, 4.697, 18.109], [7.442, 3.336, 22.01], [3.938, 5.861, 21.819], [0.442, 5.853, 21.822], [6.24, 5.259, 15.184], [0.44, 3.327, 22.012], [3.938, 7.112, 23.406], [5.686, 0.572, 23.771], [2.187, 9.697, 22.296], [2.337, 4.631, 20.169], [0.438, 8.577, 22.003], [2.191, 5.82, 23.776], [5.69, 4.452, 22.3], [6.217, 7.684, 16.584], [3.954, 0.81, 19.709], [6.755, 5.015, 17.971], [5.688, 9.7, 22.302], [9.192, 4.45, 22.303], [5.21, 5.947, 16.69], [9.149, 6.916, 19.087], [4.003, 4.74, 18.103], [7.302, 0.606, 14.536], [5.63, 9.914, 20.135], [2.186, 3.009, 23.832], [6.881, 1.165, 12.612], [3.939, 3.335, 22.015], [6.453, 4.916, 11.92], [9.141, 4.639, 20.221], [3.888, 6.071, 19.673], [5.532, 0.568, 15.348], [9.187, 0.569, 23.77], [3.939, 8.583, 22.017], [0.438, 0.603, 21.818], [1.556, 1.132, 15.139], [4.016, 7.361, 18.029], [7.437, 5.862, 21.822], [2.277, 9.866, 20.08], [7.532, 5.902, 19.652], [9.189, 3.011, 23.829], [5.687, 5.821, 23.774], [0.599, 9.731, 18.102], [7.439, 1.866, 23.399], [0.254, 5.855, 19.609], [7.438, 8.584, 22.015], [2.187, 0.567, 23.768], [3.938, 1.862, 23.4], [5.691, 3.306, 18.672], [4.013, 9.982, 18.059], [1.961, 7.104, 19.446], [7.876, 9.325, 14.504], [0.086, 0.555, 16.478], [3.68, 3.432, 13.159], [7.949, 3.211, 10.584], [8.976, 4.129, 16.482], [10.284, 3.978, 13.495], [3.795, 6.011, 15.331], [3.956, 2.238, 18.141], [3.483, 0.065, 15.286], [7.967, 9.731, 11.304], [5.604, 1.927, 20.127], [0.229, 1.988, 13.628], [9.154, 1.439, 15.122], [7.264, 9.948, 18.086], [7.261, 7.32, 14.609], [9.213, 0.065, 20.101], [4.875, 5.138, 13.508], [2.433, 7.284, 14.524]]}, "structure_after_r2SCAN": {"cell_angstrom": [10.5, 10.5, 29.0], "elements": "O O O O O O Si O O O O Si O Si O O O O O O Si Si O O O Si O O Si Si O O Si O O O Si Si O O O Si O Si O Si O O O O O Si Si Si O O Si Si O Si O Si O Si O O O Si O O O Si O Hf Hf O O Hf O Hf Hf O O Hf O O Hf O O O O O Hf Hf Hf O O O O O O Hf O Hf O O O Hf O Hf O Hf Hf Hf O O Hf O O O O O O Hf O O O O O O O O Hf O O O Hf Hf O O Hf Hf O O O Lu O Rb Rb O O O Lu O O Lu O O Lu O Lu Lu", "tags": "011100101001001010101011100101000010110010110100011001110010010011011101122211221122222221111111222122221222111221111121211112221121122121222111111111111111111111", "positions_angstrom": [[5.513, 0.102, 5.48], [9.632, 0.528, 9.656], [8.878, 5.968, 14.342], [6.435, 6.919, 10.074], [1.048, 9.253, 6.243], [4.401, 6.578, 8.368], [4.3, 3.742, 9.602], [0.268, 1.223, 5.438], [5.335, 9.657, 11.892], [9.171, 1.807, 7.425], [7.974, 6.078, 5.31], [3.54, 2.325, 11.973], [6.774, 4.021, 6.289], [9.333, 6.546, 8.052], [10.105, 0.555, 12.213], [2.059, 8.61, 8.557], [8.212, 7.057, 11.85], [5.366, 3.629, 8.37], [9.477, 6.469, 9.659], [2.837, 3.448, 8.93], [5.262, 7.585, 9.254], [8.251, 4.642, 6.089], [3.988, 5.113, 10.463], [3.036, 6.222, 12.583], [3.687, 0.9, 12.709], [6.03, 10.327, 8.494], [4.247, 4.987, 6.326], [6.336, 0.49, 9.922], [10.263, 1.562, 8.577], [2.579, 8.419, 10.068], [8.074, 7.434, 7.497], [4.642, 2.486, 6.071], [9.298, 1.867, 5.805], [9.106, 3.44, 5.367], [10.237, 8.662, 10.911], [2.879, 0.58, 5.979], [6.628, 0.014, 11.46], [10.233, 5.474, 13.65], [4.71, 0.629, 7.953], [7.489, 8.835, 5.384], [3.456, 9.096, 13.688], [4.408, 0.924, 6.363], [1.911, 7.005, 10.398], [3.771, 9.825, 12.294], [7.22, 0.104, 7.44], [2.596, 5.746, 11.136], [5.75, 8.758, 8.257], [9.016, 5.047, 7.478], [2.831, 7.26, 6.423], [2.035, 2.206, 11.237], [2.536, 9.597, 11.203], [1.318, 0.357, 6.359], [1.547, 7.996, 7.149], [1.639, 3.27, 10.042], [1.453, 4.629, 10.857], [0.057, 6.371, 12.254], [7.268, 7.373, 6.064], [4.265, 6.544, 6.746], [5.886, 7.101, 12.851], [5.257, 3.793, 6.758], [1.049, 0.831, 7.896], [6.72, 6.452, 11.616], [5.643, 7.14, 6.104], [7.098, 10.354, 5.828], [4.582, 2.588, 10.725], [4.168, 8.198, 10.221], [0.276, 7.023, 7.432], [9.541, 10.139, 11.043], [0.915, 5.826, 14.662], [0.234, 2.902, 9.341], [8.124, 0.929, 5.166], [9.669, 7.143, 11.149], [0.656, 1.7, 17.73], [0.382, 1.759, 23.146], [0.383, 7.014, 23.144], [5.635, 2.912, 23.567], [2.027, 8.89, 16.003], [2.126, 3.221, 18.291], [9.136, 8.163, 23.568], [9.133, 9.598, 22.04], [0.534, 0.492, 19.4], [7.329, 2.186, 18.107], [2.127, 8.161, 23.57], [7.382, 7.015, 23.149], [7.382, 0.509, 21.559], [3.882, 0.509, 21.557], [2.132, 4.348, 22.047], [5.633, 8.163, 23.576], [9.133, 5.721, 23.517], [5.895, 7.095, 19.359], [5.548, 4.559, 19.958], [2.153, 1.846, 19.773], [5.668, 8.663, 18.071], [2.272, 8.586, 18.01], [7.279, 0.625, 19.342], [0.692, 4.547, 17.862], [7.386, 3.236, 21.752], [3.882, 5.76, 21.562], [0.386, 5.752, 21.564], [6.216, 5.137, 15.005], [0.384, 3.226, 21.755], [3.882, 7.011, 23.148], [5.63, 0.471, 23.514], [2.131, 9.596, 22.039], [2.285, 4.521, 19.903], [0.382, 8.476, 21.746], [2.135, 5.719, 23.518], [5.634, 4.352, 22.043], [6.21, 7.606, 16.386], [3.894, 0.721, 19.446], [6.743, 4.898, 17.743], [5.632, 9.6, 22.044], [9.136, 4.35, 22.046], [5.217, 5.866, 16.497], [9.111, 6.795, 18.836], [3.974, 4.649, 17.84], [7.422, 0.549, 14.484], [5.534, 9.816, 19.867], [2.13, 2.908, 23.575], [6.948, 1.127, 12.585], [3.883, 3.234, 21.758], [6.459, 4.892, 11.799], [9.086, 4.51, 19.964], [3.824, 5.949, 19.428], [5.642, 0.581, 15.286], [9.131, 0.469, 23.512], [3.883, 8.483, 21.759], [0.382, 0.502, 21.56], [1.734, 1.099, 14.979], [3.944, 7.3, 17.831], [7.381, 5.762, 21.564], [2.259, 9.773, 19.818], [7.495, 5.796, 19.406], [9.133, 2.911, 23.572], [5.631, 5.721, 23.517], [0.464, 9.545, 18.01], [7.383, 1.765, 23.142], [0.197, 5.716, 19.355], [7.382, 8.483, 21.758], [2.131, 0.466, 23.511], [3.881, 1.761, 23.143], [5.641, 3.204, 18.416], [3.929, 9.908, 17.711], [1.878, 6.98, 19.206], [7.941, 9.255, 14.415], [0.272, 0.215, 16.183], [3.594, 3.426, 13.087], [8.22, 3.187, 10.932], [8.952, 3.904, 16.311], [10.167, 3.884, 13.27], [3.819, 6.1, 15.151], [3.903, 2.124, 17.856], [3.596, 0.038, 15.35], [7.992, 9.685, 11.255], [5.537, 1.835, 19.867], [0.4, 1.963, 13.493], [9.311, 1.291, 15.002], [7.196, 9.858, 17.847], [7.312, 7.258, 14.473], [9.141, 0.019, 19.861], [4.839, 5.134, 13.357], [2.342, 7.259, 14.403]]}, "run_times": ["melt and quench of 2 cells with the learned potential PET-MAD, 64 runs (162 atoms): 2,003 to 5,338 s each on 4 vCPUs (AMD EPYC, Intel Xeon).", "r²SCAN relaxation, 128 runs (162 atoms): 145 to 901 s each on 16 vCPUs (AMD EPYC, Intel Xeon).", "HSE06 single point, 4 runs (162 atoms): 586 to 920 s each on 16 vCPUs (AMD EPYC, Intel Xeon)."]}